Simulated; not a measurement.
{"series": "Core levels after adsorption of SiH(NMe2)3 on monoclinic HfO₂(-111)", "what_changes": "how the surface is ended", "about": "These values are gathered from the members' own records, and the series may have further members that aren't given here. A pair of members is compared in the methods that have both. The methods disagree on it if two put it in opposite orders, each by more than any stated margin, and it's otherwise too close to tell if one is within that margin. Signs are counted likewise. A percentage is null where the mean size is within the margin. Agreement between methods doesn't show that they're right.", "quantities": [{"quantity": "Si 2p3/2 binding energy from the clean face's vacuum level, in eV", "methods_and_checks": ["Plane-wave PAW DFT in VASP 6.6.1, as the difference of total energies with and without a core hole, corrected on a surface for the hole's periodic images. Each functional takes the same structure, which r²SCAN+rVV10 in our DFT code relaxed, mostly from a learned potential's proposal. Each element's binding energies are tied to one measured line, so the functionals' agreement on their size shows little, and it's their changes between members that test them. The runs have a frozen core, and on our test molecules r²SCAN's 2p shifts of Al, Si, P and S were on average 6 to 7% larger than all-electron PySCF's, by up to 0.6 eV, and some metals' were off by as large a share or more. A small shift whose initial- and final-state parts nearly cancel can be off by a larger one. A member with unlike atoms of an element gives the sort that its note names. Unless the quantity names an element, that atom can be of another element from one member to the next, as the one that binds comes first. Outside metals each face has its own zero, its vacuum level, so a change of binding energy between faces includes that of their potentials, and spectra wouldn't show it as it stands. Members can differ in their site and coverage, and their own records have the known errors."], "members": [{"member": "bare monoclinic HfO₂(-111)", "note": "2p3/2 of Si in SiH(NMe2)3, bonded to H and 3 N, and to O of the surface; its sort is unchecked against measurements", "r²SCAN": 106.94, "HSE06": 107.05, "PBEsol": 106.78}, {"member": "fluorinated monoclinic HfO₂(-111), with 18.3 F per nm²", "note": "2p3/2 of Si in SiH(NMe2)3, bonded to H and 3 N; its sort is unchecked against measurements", "r²SCAN": 109.17, "HSE06": 109.3, "PBEsol": 108.98}, {"member": "hydroxylated monoclinic HfO₂(-111), with 2.3 terminal OH and 2.3 bridging OH per nm²", "note": "2p3/2 of Si in SiH(NMe2)3, bonded to H and 3 N; its sort is unchecked against measurements", "r²SCAN": 106.53, "HSE06": 106.6, "PBEsol": 106.42}], "agreement": {"margin": 0.1, "all methods": {"on_each_member's_sign": {"agree": 3, "disagree": 0}, "on_each_pair's_order": {"agree": 3, "disagree": 0}}, "HSE06 against r²SCAN": {"on_each_member's_sign": {"agree": 3, "disagree": 0}, "on_each_pair's_order": {"agree": 3, "disagree": 0}, "mean_difference": 0.103, "mean_absolute_difference_as_percent_of_the_mean_size": 0.1, "mean_absolute_difference_in_changes_between_members_as_percent_of_their_mean_size": 2.3}, "PBEsol against r²SCAN": {"on_each_member's_sign": {"agree": 3, "disagree": 0}, "on_each_pair's_order": {"agree": 3, "disagree": 0}, "mean_difference": -0.153, "mean_absolute_difference_as_percent_of_the_mean_size": 0.1, "mean_absolute_difference_in_changes_between_members_as_percent_of_their_mean_size": 3.0}}}, {"quantity": "shift from free SiH(NMe2)3's Si bonded to H and 3 N, in eV", "methods_and_checks": ["Plane-wave PAW DFT in VASP 6.6.1, as the difference of total energies with and without a core hole, corrected on a surface for the hole's periodic images. Each functional takes the same structure, which r²SCAN+rVV10 in our DFT code relaxed, mostly from a learned potential's proposal. Each element's binding energies are tied to one measured line, so the functionals' agreement on their size shows little, and it's their changes between members that test them. The runs have a frozen core, and on our test molecules r²SCAN's 2p shifts of Al, Si, P and S were on average 6 to 7% larger than all-electron PySCF's, by up to 0.6 eV, and some metals' were off by as large a share or more. A small shift whose initial- and final-state parts nearly cancel can be off by a larger one. A member with unlike atoms of an element gives the sort that its note names. Unless the quantity names an element, that atom can be of another element from one member to the next, as the one that binds comes first. Outside metals each face has its own zero, its vacuum level, so a change of binding energy between faces includes that of their potentials, and spectra wouldn't show it as it stands. Members can differ in their site and coverage, and their own records have the known errors."], "members": [{"member": "bare monoclinic HfO₂(-111)", "note": "2p3/2 of Si in SiH(NMe2)3, bonded to H and 3 N, and to O of the surface; counted from free SiH(NMe2)3's Si bonded to H and 3 N; its sort is unchecked against measurements", "r²SCAN": 0.78, "HSE06": 0.84, "PBEsol": 0.7}, {"member": "fluorinated monoclinic HfO₂(-111), with 18.3 F per nm²", "note": "2p3/2 of Si in SiH(NMe2)3, bonded to H and 3 N; counted from free SiH(NMe2)3's Si bonded to H and 3 N; its sort is unchecked against measurements", "r²SCAN": 3.0, "HSE06": 3.1, "PBEsol": 2.9}, {"member": "hydroxylated monoclinic HfO₂(-111), with 2.3 terminal OH and 2.3 bridging OH per nm²", "note": "2p3/2 of Si in SiH(NMe2)3, bonded to H and 3 N; counted from free SiH(NMe2)3's Si bonded to H and 3 N; its sort is unchecked against measurements", "r²SCAN": 0.37, "HSE06": 0.39, "PBEsol": 0.34}], "agreement": {"margin": 0.1, "all methods": {"on_each_member's_sign": {"agree": 3, "disagree": 0}, "on_each_pair's_order": {"agree": 3, "disagree": 0}}, "HSE06 against r²SCAN": {"on_each_member's_sign": {"agree": 3, "disagree": 0}, "on_each_pair's_order": {"agree": 3, "disagree": 0}, "mean_difference": 0.06, "mean_absolute_difference_as_percent_of_the_mean_size": 4.3, "mean_absolute_difference_in_changes_between_members_as_percent_of_their_mean_size": 3.0}, "PBEsol against r²SCAN": {"on_each_member's_sign": {"agree": 3, "disagree": 0}, "on_each_pair's_order": {"agree": 3, "disagree": 0}, "mean_difference": -0.07, "mean_absolute_difference_as_percent_of_the_mean_size": 5.1, "mean_absolute_difference_in_changes_between_members_as_percent_of_their_mean_size": 2.7}}}, {"quantity": "N 1s binding energy from the clean face's vacuum level, in eV", "methods_and_checks": ["Plane-wave PAW DFT in VASP 6.6.1, as the difference of total energies with and without a core hole, corrected on a surface for the hole's periodic images. Each functional takes the same structure, which r²SCAN+rVV10 in our DFT code relaxed, mostly from a learned potential's proposal. Each element's binding energies are tied to one measured line, so the functionals' agreement on their size shows little, and it's their changes between members that test them. The runs have a frozen core, and on our test molecules r²SCAN's 2p shifts of Al, Si, P and S were on average 6 to 7% larger than all-electron PySCF's, by up to 0.6 eV, and some metals' were off by as large a share or more. A small shift whose initial- and final-state parts nearly cancel can be off by a larger one. A member with unlike atoms of an element gives the sort that its note names. Unless the quantity names an element, that atom can be of another element from one member to the next, as the one that binds comes first. Outside metals each face has its own zero, its vacuum level, so a change of binding energy between faces includes that of their potentials, and spectra wouldn't show it as it stands. Members can differ in their site and coverage, and their own records have the known errors."], "members": [{"member": "bare monoclinic HfO₂(-111)", "note": "1s of N in SiH(NMe2)3, bonded to 2 C and Si, and to Hf of the surface; its sort is unchecked against measurements", "r²SCAN": 403.93, "HSE06": 404.01, "PBEsol": 404.07}, {"member": "fluorinated monoclinic HfO₂(-111), with 18.3 F per nm²", "note": "1s of N in SiH(NMe2)3, bonded to 2 C and Si, and to Hf of the surface; its sort is unchecked against measurements", "r²SCAN": 406.6, "HSE06": 406.75, "PBEsol": 406.65}, {"member": "hydroxylated monoclinic HfO₂(-111), with 2.3 terminal OH and 2.3 bridging OH per nm²", "note": "1s of N in SiH(NMe2)3, bonded to 2 C and Si, and to Hf of the surface; its sort is unchecked against measurements", "r²SCAN": 404.08, "HSE06": 404.17, "PBEsol": 404.17}], "agreement": {"margin": 0.1, "all methods": {"on_each_member's_sign": {"agree": 3, "disagree": 0}, "on_each_pair's_order": {"agree": 2, "disagree": 0, "too_close_to_tell": 1}}, "HSE06 against r²SCAN": {"on_each_member's_sign": {"agree": 3, "disagree": 0}, "on_each_pair's_order": {"agree": 3, "disagree": 0}, "mean_difference": 0.107, "mean_absolute_difference_as_percent_of_the_mean_size": 0.0, "mean_absolute_difference_in_changes_between_members_as_percent_of_their_mean_size": 2.6}, "PBEsol against r²SCAN": {"on_each_member's_sign": {"agree": 3, "disagree": 0}, "on_each_pair's_order": {"agree": 2, "disagree": 0, "too_close_to_tell": 1}, "mean_difference": 0.0933, "mean_absolute_difference_as_percent_of_the_mean_size": 0.0, "mean_absolute_difference_in_changes_between_members_as_percent_of_their_mean_size": 3.4}}}, {"quantity": "shift from free SiH(NMe2)3's N bonded to 2 C and Si, in eV", "methods_and_checks": ["Plane-wave PAW DFT in VASP 6.6.1, as the difference of total energies with and without a core hole, corrected on a surface for the hole's periodic images. Each functional takes the same structure, which r²SCAN+rVV10 in our DFT code relaxed, mostly from a learned potential's proposal. Each element's binding energies are tied to one measured line, so the functionals' agreement on their size shows little, and it's their changes between members that test them. The runs have a frozen core, and on our test molecules r²SCAN's 2p shifts of Al, Si, P and S were on average 6 to 7% larger than all-electron PySCF's, by up to 0.6 eV, and some metals' were off by as large a share or more. A small shift whose initial- and final-state parts nearly cancel can be off by a larger one. A member with unlike atoms of an element gives the sort that its note names. Unless the quantity names an element, that atom can be of another element from one member to the next, as the one that binds comes first. Outside metals each face has its own zero, its vacuum level, so a change of binding energy between faces includes that of their potentials, and spectra wouldn't show it as it stands. Members can differ in their site and coverage, and their own records have the known errors."], "members": [{"member": "bare monoclinic HfO₂(-111)", "note": "1s of N in SiH(NMe2)3, bonded to 2 C and Si, and to Hf of the surface; counted from free SiH(NMe2)3's N bonded to 2 C and Si; its sort is unchecked against measurements", "r²SCAN": 0.18, "HSE06": 0.22, "PBEsol": 0.15}, {"member": "fluorinated monoclinic HfO₂(-111), with 18.3 F per nm²", "note": "1s of N in SiH(NMe2)3, bonded to 2 C and Si, and to Hf of the surface; counted from free SiH(NMe2)3's N bonded to 2 C and Si; its sort is unchecked against measurements", "r²SCAN": 2.84, "HSE06": 2.95, "PBEsol": 2.73}, {"member": "hydroxylated monoclinic HfO₂(-111), with 2.3 terminal OH and 2.3 bridging OH per nm²", "note": "1s of N in SiH(NMe2)3, bonded to 2 C and Si, and to Hf of the surface; counted from free SiH(NMe2)3's N bonded to 2 C and Si; its sort is unchecked against measurements", "r²SCAN": 0.32, "HSE06": 0.37, "PBEsol": 0.25}], "agreement": {"margin": 0.1, "all methods": {"on_each_member's_sign": {"agree": 3, "disagree": 0}, "on_each_pair's_order": {"agree": 2, "disagree": 0, "too_close_to_tell": 1}}, "HSE06 against r²SCAN": {"on_each_member's_sign": {"agree": 3, "disagree": 0}, "on_each_pair's_order": {"agree": 3, "disagree": 0}, "mean_difference": 0.0667, "mean_absolute_difference_as_percent_of_the_mean_size": 6.0, "mean_absolute_difference_in_changes_between_members_as_percent_of_their_mean_size": 2.6}, "PBEsol against r²SCAN": {"on_each_member's_sign": {"agree": 3, "disagree": 0}, "on_each_pair's_order": {"agree": 2, "disagree": 0, "too_close_to_tell": 1}, "mean_difference": -0.07, "mean_absolute_difference_as_percent_of_the_mean_size": 6.3, "mean_absolute_difference_in_changes_between_members_as_percent_of_their_mean_size": 3.0}}}, {"quantity": "C 1s binding energy from the clean face's vacuum level, in eV", "methods_and_checks": ["Plane-wave PAW DFT in VASP 6.6.1, as the difference of total energies with and without a core hole, corrected on a surface for the hole's periodic images. Each functional takes the same structure, which r²SCAN+rVV10 in our DFT code relaxed, mostly from a learned potential's proposal. Each element's binding energies are tied to one measured line, so the functionals' agreement on their size shows little, and it's their changes between members that test them. The runs have a frozen core, and on our test molecules r²SCAN's 2p shifts of Al, Si, P and S were on average 6 to 7% larger than all-electron PySCF's, by up to 0.6 eV, and some metals' were off by as large a share or more. A small shift whose initial- and final-state parts nearly cancel can be off by a larger one. A member with unlike atoms of an element gives the sort that its note names. Unless the quantity names an element, that atom can be of another element from one member to the next, as the one that binds comes first. Outside metals each face has its own zero, its vacuum level, so a change of binding energy between faces includes that of their potentials, and spectra wouldn't show it as it stands. Members can differ in their site and coverage, and their own records have the known errors."], "members": [{"member": "bare monoclinic HfO₂(-111)", "note": "1s of C in SiH(NMe2)3, bonded to 3 H and N; its sort is unchecked against measurements", "r²SCAN": 290.78, "HSE06": 290.83, "PBEsol": 290.74}, {"member": "fluorinated monoclinic HfO₂(-111), with 18.3 F per nm²", "note": "1s of C in SiH(NMe2)3, bonded to 3 H and N; its sort is unchecked against measurements", "r²SCAN": 293.08, "HSE06": 293.17, "PBEsol": 292.94}, {"member": "hydroxylated monoclinic HfO₂(-111), with 2.3 terminal OH and 2.3 bridging OH per nm²", "note": "1s of C in SiH(NMe2)3, bonded to 3 H and N; its sort is unchecked against measurements", "r²SCAN": 290.49, "HSE06": 290.54, "PBEsol": 290.42}], "agreement": {"margin": 0.1, "all methods": {"on_each_member's_sign": {"agree": 3, "disagree": 0}, "on_each_pair's_order": {"agree": 3, "disagree": 0}}, "HSE06 against r²SCAN": {"on_each_member's_sign": {"agree": 3, "disagree": 0}, "on_each_pair's_order": {"agree": 3, "disagree": 0}, "mean_difference": 0.0633, "mean_absolute_difference_as_percent_of_the_mean_size": 0.0, "mean_absolute_difference_in_changes_between_members_as_percent_of_their_mean_size": 1.5}, "PBEsol against r²SCAN": {"on_each_member's_sign": {"agree": 3, "disagree": 0}, "on_each_pair's_order": {"agree": 3, "disagree": 0}, "mean_difference": -0.0833, "mean_absolute_difference_as_percent_of_the_mean_size": 0.0, "mean_absolute_difference_in_changes_between_members_as_percent_of_their_mean_size": 3.9}}}, {"quantity": "shift from free SiH(NMe2)3's C bonded to 3 H and N, in eV", "methods_and_checks": ["Plane-wave PAW DFT in VASP 6.6.1, as the difference of total energies with and without a core hole, corrected on a surface for the hole's periodic images. Each functional takes the same structure, which r²SCAN+rVV10 in our DFT code relaxed, mostly from a learned potential's proposal. Each element's binding energies are tied to one measured line, so the functionals' agreement on their size shows little, and it's their changes between members that test them. The runs have a frozen core, and on our test molecules r²SCAN's 2p shifts of Al, Si, P and S were on average 6 to 7% larger than all-electron PySCF's, by up to 0.6 eV, and some metals' were off by as large a share or more. A small shift whose initial- and final-state parts nearly cancel can be off by a larger one. A member with unlike atoms of an element gives the sort that its note names. Unless the quantity names an element, that atom can be of another element from one member to the next, as the one that binds comes first. Outside metals each face has its own zero, its vacuum level, so a change of binding energy between faces includes that of their potentials, and spectra wouldn't show it as it stands. Members can differ in their site and coverage, and their own records have the known errors."], "members": [{"member": "bare monoclinic HfO₂(-111)", "note": "1s of C in SiH(NMe2)3, bonded to 3 H and N; counted from free SiH(NMe2)3's C bonded to 3 H and N; its sort is unchecked against measurements", "r²SCAN": -0.35, "HSE06": -0.31, "PBEsol": -0.37}, {"member": "fluorinated monoclinic HfO₂(-111), with 18.3 F per nm²", "note": "1s of C in SiH(NMe2)3, bonded to 3 H and N; counted from free SiH(NMe2)3's C bonded to 3 H and N; its sort is unchecked against measurements", "r²SCAN": 1.95, "HSE06": 2.03, "PBEsol": 1.83}, {"member": "hydroxylated monoclinic HfO₂(-111), with 2.3 terminal OH and 2.3 bridging OH per nm²", "note": "1s of C in SiH(NMe2)3, bonded to 3 H and N; counted from free SiH(NMe2)3's C bonded to 3 H and N; its sort is unchecked against measurements", "r²SCAN": -0.64, "HSE06": -0.6, "PBEsol": -0.69}], "agreement": {"margin": 0.1, "all methods": {"on_each_member's_sign": {"agree": 3, "disagree": 0}, "on_each_pair's_order": {"agree": 3, "disagree": 0}}, "HSE06 against r²SCAN": {"on_each_member's_sign": {"agree": 3, "disagree": 0}, "on_each_pair's_order": {"agree": 3, "disagree": 0}, "mean_difference": 0.0533, "mean_absolute_difference_as_percent_of_the_mean_size": 5.4, "mean_absolute_difference_in_changes_between_members_as_percent_of_their_mean_size": 1.5}, "PBEsol against r²SCAN": {"on_each_member's_sign": {"agree": 3, "disagree": 0}, "on_each_pair's_order": {"agree": 3, "disagree": 0}, "mean_difference": -0.0633, "mean_absolute_difference_as_percent_of_the_mean_size": 6.5, "mean_absolute_difference_in_changes_between_members_as_percent_of_their_mean_size": 3.9}}}, {"quantity": "shift from the substrate's own line, of a surface atom that the species has changed, in eV", "methods_and_checks": ["Plane-wave PAW DFT in VASP 6.6.1, as the difference of total energies with and without a core hole, corrected on a surface for the hole's periodic images. Each functional takes the same structure, which r²SCAN+rVV10 in our DFT code relaxed, mostly from a learned potential's proposal. Each element's binding energies are tied to one measured line, so the functionals' agreement on their size shows little, and it's their changes between members that test them. The runs have a frozen core, and on our test molecules r²SCAN's 2p shifts of Al, Si, P and S were on average 6 to 7% larger than all-electron PySCF's, by up to 0.6 eV, and some metals' were off by as large a share or more. A small shift whose initial- and final-state parts nearly cancel can be off by a larger one. A member with unlike atoms of an element gives the sort that its note names. Unless the quantity names an element, that atom can be of another element from one member to the next, as the one that binds comes first. Outside metals each face has its own zero, its vacuum level, so a change of binding energy between faces includes that of their potentials, and spectra wouldn't show it as it stands. Members can differ in their site and coverage, and their own records have the known errors."], "members": [{"member": "bare monoclinic HfO₂(-111)", "note": "4f7/2 of surface Hf bonded to 6 O, and to N of the species; its sort is unchecked against measurements", "r²SCAN": 0.04, "HSE06": 0.06, "PBEsol": 0.02}, {"member": "fluorinated monoclinic HfO₂(-111), with 18.3 F per nm²", "note": "4f7/2 of surface Hf bonded to 4 F and O, and to 2 N of the species; its sort is unchecked against measurements", "r²SCAN": 1.08, "HSE06": 1.11, "PBEsol": 1.05}, {"member": "hydroxylated monoclinic HfO₂(-111), with 2.3 terminal OH and 2.3 bridging OH per nm²", "note": "4f7/2 of surface Hf bonded to 6 O, and to N of the species; its sort is unchecked against measurements", "r²SCAN": 0.19, "HSE06": 0.22, "PBEsol": 0.17}], "agreement": {"margin": 0.1, "all methods": {"on_each_member's_sign": {"agree": 2, "disagree": 0, "too_close_to_tell": 1}, "on_each_pair's_order": {"agree": 3, "disagree": 0}}, "HSE06 against r²SCAN": {"on_each_member's_sign": {"agree": 2, "disagree": 0, "too_close_to_tell": 1}, "on_each_pair's_order": {"agree": 3, "disagree": 0}, "mean_difference": 0.0267, "mean_absolute_difference_as_percent_of_the_mean_size": 6.1, "mean_absolute_difference_in_changes_between_members_as_percent_of_their_mean_size": 1.0}, "PBEsol against r²SCAN": {"on_each_member's_sign": {"agree": 2, "disagree": 0, "too_close_to_tell": 1}, "on_each_pair's_order": {"agree": 3, "disagree": 0}, "mean_difference": -0.0233, "mean_absolute_difference_as_percent_of_the_mean_size": 5.3, "mean_absolute_difference_in_changes_between_members_as_percent_of_their_mean_size": 1.0}}}]}